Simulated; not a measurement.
{"film": "amorphous In–Ga oxide (In:Ga = 1:5)", "defect": "one added H", "method": "Plane-wave PAW DFT in VASP 6.6.1, with the potentials In_d, Ga_d_GW, Zn, O and H, at 450 eV, in a periodic amorphous cell of about 72 metal atoms, made self-consistent at the one k-point (¼, ¼, ¼). Each run begins with a rough one in PBEsol, which in a charged cell gives a BRMIX warning, as it starts from neutral atoms. Every run is a single point at a structure that r²SCAN relaxed in our DFT code, in a cell that a learned potential had quenched. A defect's structure is a minimum from a search about one site. It needn't be the lowest there, nor its charge the stable one. The cell has one defect for about 100 O, and a uniform background cancels any charge. Its O are matched to the perfect film's by the least movement, which also names any vacant site, and a distance from the defect is from the nearest of that site and its H. r²SCAN and LAK are meta-GGAs, and HSE06 is a screened hybrid. A shift is a core electron's binding energy, as XPS sees it, less its element's mean in the perfect cell. An initial-state shift has no hole, and is that of the depth of r²SCAN's 1s level, for the metals too. A shift with the hole comes from the cost in total energy of taking an electron from one atom's O 1s, In 3d, Ga 2p or Zn 2p shell and out of the cell, while the valence electrons relax, without spin, and the atoms and the other core electrons are held. That cost less the 1s level's depth is set against its mean over eight O, or two atoms of that metal, drawn at random from the perfect cell, and the difference is added to the initial-state shift. A defect's cell is aligned with the perfect one on the levels of the half of the atoms that lie furthest from the defect. The atoms described are any hydroxyl's O, the nearest metal to any H on metal and, where electrons are trapped, the nearby metal or pair of metals whose spheres gain most s electrons in r²SCAN. Beside an H, those must also match the metals that hold the electrons in our DFT code. If that leaves no O or no metal, the most changed one is added, which is that within 4 Å whose 1s level the defect moves most, up or down. In, Ga and Zn count as bonded to O within 2.65, 2.35 and 2.5 Å, and to H within 2.45, 2.2 and 2.25, and H to O within 1.3.", "film's_making": "The film is modelled by 8 cubic, periodic and stoichiometric cells of 180 atoms, with no surface and no hydrogen of their own. A learned potential cooled each from a melt, at 10 K/ps from 1,900 to 700 K, at no pressure. r²SCAN relaxed the cells to zero pressure, though a cube keeps a shear stress of about 1 GPa, and aged them: it put a vacancy (neutral, and +2) or a proton at each O, or a hydride beside each metal atom, relaxed, undid that and relaxed again, and kept any form that was over 0.04 eV lower with no O–O or metal–metal bond. A wider search can still find lower ones. A sputtered or ALD film isn't made so, and its structure may differ.", "known_errors": "An initial-state shift can have the wrong sign beside a defect: in our first 450 or so defects, r²SCAN's hole added 0.4 to 1.0 eV at a hydroxyl, and took 0.3 to 1.0 eV from a metal with trapped electrons, 0.2 ± 0.1 from a hydride's metal and 0.1 ± 0.2 from an O beside a vacancy. Beside a charged defect that was alone, with no free carriers, the shifts would be roughly 0.2 eV higher for each positive charge and lower for each negative one, which can be 100% of them, and that isn't added. The few drawn atoms leave the zero of the shifts with a hole unsure by about 0.04 eV, or 8% of a shift of 0.5 eV. In five defects' cells, a cutoff of 600 eV or four k-points moved r²SCAN's shifts by at most 0.01 eV, or 2% of their mean size. Between gases, such shifts were within about 5% of those of PySCF with all electrons, though each metal had only two or three gases. No larger cell was tried, and no second code has repeated a film.", "lab_check": "Against hydroxyls' measured O 1s shifts in eight crystalline hydroxides and oxyhydroxides, r²SCAN's were 14% (0.16 eV) off on average, mostly too small, which passes our bar of 25%. LAK's and HSE06's were 12% off. In amorphous InGaZnO₄, ZnGa₂O₄ and ZnAl₂O₄, seven separations of O 1s from a metal's line, less the same in that metal's own oxide, were 92% (0.23 eV) off in r²SCAN, which misses that bar, though the sources themselves scatter by 0.1 to 0.3 eV. The shifts of metal–metal bonds in GaSe and InSe had the right sign and were 33% too small, but are too few for a test. No shift at a vacancy or a hydride was checked.", "series": "XPS shifts: added H atoms in amorphous In–Ga oxide (In:Ga = 1:5)", "cell": {"name": "cell 8, site 131", "atoms_with_no_defect": "In12 Ga60 O108", "side_Å": 12.98, "film's_density_g/cm³": 5.5}, "charge": "+1", "hydrogen_is": "a hydroxyl", "atoms_within_4_Å_of_the_defect_or_described_below,_by_their_numbers_in_this_cell,_xyz_in_Å": "H 180: 0.00 0.00 0.00; O 98: -0.89 -0.40 0.18; O 131: 1.60 0.03 -0.52; Ga 68: -1.47 -1.25 -1.56; Ga 37: -1.80 0.66 1.81; In 10: -0.52 -2.44 1.21; Ga 42: 2.39 -1.44 0.32; Ga 55: 1.44 0.13 -2.44; O 100: 0.08 -1.26 -2.63; O 110: 1.47 -1.90 1.80; O 150: -2.19 2.08 0.65; Ga 48: 2.66 1.61 -0.24; O 85: 0.31 1.67 -2.63; O 72: -2.34 0.32 -2.12; O 94: -1.41 -1.04 2.68; O 129: -0.51 1.73 2.66; O 137: -1.75 -2.77 -0.50; O 96: 1.51 3.06 -0.27; In 9: -2.39 2.20 -1.36; O 171: 3.22 1.41 1.44; O 117: 2.53 -2.60 -1.15; In 1: 1.57 1.57 3.22; Ga 40: 0.71 3.37 -1.92; O 146: 3.08 1.52 -2.01", "about_this_form": ["The film doesn't go back once this defect is undone, so its changes include a lasting rearrangement."], "atoms": [{"line": "O 1s of atom 98", "is": "a hydroxyl's O", "neighbours_(and_how_many_O_each_metal_has)": "Ga at 2.02 Å (5 O), Ga at 2.15 Å (5 O), In at 2.32 Å (6 O); H at 0.991 Å", "from_the_defect_Å": 0.99, "in_the_perfect_film": "Ga at 1.84 Å (4 O), Ga at 1.90 Å (5 O), In at 2.15 Å (5 O)", "moved_from_there_Å": 0.09, "initial-state_shift_in_r²SCAN_eV": 0.93, "of_which_the_change_from_the_perfect_film_eV": 0.98, "shift_with_the_hole_eV": {"r²SCAN": 1.31, "LAK": 1.43, "HSE06": 1.34}}, {"line": "In 3d of atom 1", "is": "the most changed metal within 4 Å", "neighbours": "O at 2.12, 2.14, 2.14, 2.16, 2.22 and 2.43 Å; nearest metal Ga at 3.09 Å", "from_the_defect_Å": 3.91, "in_the_perfect_film": "O at 2.08, 2.09, 2.16, 2.18, 2.19 and 2.34 Å; nearest metal Ga at 2.97 Å", "moved_from_there_Å": 0.11, "initial-state_shift_in_r²SCAN_eV": -0.39, "of_which_the_change_from_the_perfect_film_eV": 0.18, "shift_with_the_hole_eV": {"r²SCAN": -0.37, "LAK": -0.39, "HSE06": -0.38}}], "other_atoms_within_4_Å": {"columns": "the atom (and its neighbours), its distance from the defect in Å, its initial-state shift in r²SCAN, and the change in that from the perfect film, in eV", "rows": ["O 131 (Ga3) 1.68 0.73 0.39", "Ga 68 (5 O) 2.48 0.31 0.10", "Ga 37 (5 O, was 4 O) 2.63 0.15 -0.10", "In 10 (6 O, was 5 O) 2.78 0.03 -0.16", "Ga 42 (4 O) 2.81 0.16 0.07", "Ga 55 (5 O, was 4 O) 2.83 0.45 0.08", "O 100 (Ga3) 2.92 0.13 -0.02", "O 110 (InGa2) 3.00 0.20 -0.07", "O 150 (InGa2) 3.09 -0.05 -0.44", "Ga 48 (4 O) 3.11 0.20 0.17", "O 85 (InGa2) 3.13 0.42 -0.03", "O 72 (InGa2) 3.18 0.34 -0.03", "O 94 (In2Ga2) 3.20 0.25 -0.39", "O 129 (In2Ga) 3.21 -0.54 -0.26", "O 137 (InGa2) 3.31 0.17 -0.14", "O 96 (Ga3) 3.42 0.47 0.11", "In 9 (4 O) 3.52 0.20 -0.15", "O 171 (InGa2) 3.80 0.05 0.06", "O 117 (Ga3) 3.81 0.50 -0.01", "Ga 40 (4 O) 3.94 0.08 -0.01", "O 146 (Ga3, was Ga2) 3.98 0.05 0.24"]}, "initial-state_shifts_in_r²SCAN_of_the_cell's_107_O_other_than_a_hydroxyl's": {"mean_change_from_the_perfect_film_of_the_13_within_4_Å_eV": -0.05, "greatest_eV": {"here": 0.91, "at_the_same_sites_in_the_perfect_film": 0.89}, "number_over_+0.8_eV": {"here": 2, "at_the_same_sites_in_the_perfect_film": 1}}, "rough_addition_to_the_shifts_beside_the_defect_if_it_were_alone,_with_no_background_or_free_carriers,_as_a_point_charge_in_the_film's_calculated_static_permittivity_eV": 0.22, "mean_seconds_for_one_hole_on_16_vCPUs,_with_the_last_two_starting_from_r²SCAN's_orbitals": {"the start in PBEsol": 268, "r²SCAN": 446, "LAK": 548, "HSE06": 3046}, "run_times": ["r²SCAN ground state, with core levels and field gradients, in VASP, 2 runs (180 to 181 atoms): 735 to 747 s each on 16 vCPUs (AMD EPYC, Intel Xeon).", "single points with a core hole in r²SCAN, then LAK, then HSE06, in VASP, 2 runs (181 atoms): 3,679 to 4,942 s each on 16 vCPUs (AMD EPYC).", "LAK ground state, with core levels and field gradients, in VASP (181 atoms): 633 s on 16 vCPUs (Intel Xeon).", "HSE06 ground state, with core levels and field gradients, in VASP (181 atoms): 3,564 s on 16 vCPUs (AMD EPYC)."]}